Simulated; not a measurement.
{"formula": "Bi7Nb3O18", "space_group": "P1", "property": "point defect", "of": {"defect": "F on O's site", "site": ["O", "1a", 0.3125, 0.4678, 0.9316]}, "method": {"name": "HSE06 supercell at one k-point, with the atoms held where r²SCAN left them after a search in PBEsol, and corrected for its size", "program": "VASP 6.6.1, with our DFT code for the band gap and the permittivities, and pydefect 0.10.1 for the correction", "known_error": "Twenty donors' levels were 0.13 eV from measured ones on average, but the eight deeper than 0.1 eV were 0.3 off and the worst 1.2."}, "notes": ["Only the nearest neighbours are listed, so longer bonds may be left out.", "In such a compound of Bi and Nb, HSE06's gap may be too wide as well as too narrow, and the levels' depths err with it."], "caution": "Some of these results are doubtful; see the notes after them.", "structure": {"cell": {"a": 6.668, "b": 7.623, "c": 16.656, "alpha": 103.24, "beta": 94.14, "gamma": 89.88}, "sites": [["Bi", "1a", 0, 0, 0], ["Bi", "1a", 0.0015, 0.4763, 0.9748], ["Bi", "1a", 0.1232, 0.5371, 0.6171], ["Bi", "1a", 0.1406, 0.034, 0.585], ["Bi", "1a", 0.2925, 0.9032, 0.7952], ["Bi", "1a", 0.3558, 0.3866, 0.7932], ["Bi", "1a", 0.4653, 0.7543, 0.0148], ["Bi", "1a", 0.4717, 0.2506, 0.0156], ["Bi", "1a", 0.6207, 0.8027, 0.6151], ["Bi", "1a", 0.6341, 0.2884, 0.5858], ["Bi", "1a", 0.6558, 0.0942, 0.1995], ["Bi", "1a", 0.7116, 0.5876, 0.1878], ["Bi", "1a", 0.9094, 0.7052, 0.4107], ["Bi", "1a", 0.9807, 0.2176, 0.4032], ["Nb", "1a", 0.1827, 0.8373, 0.1869], ["Nb", "1a", 0.1871, 0.3336, 0.1899], ["Nb", "1a", 0.4289, 0.4612, 0.4153], ["Nb", "1a", 0.4283, 0.9552, 0.409], ["Nb", "1a", 0.828, 0.6408, 0.7931], ["Nb", "1a", 0.832, 0.1337, 0.7889], ["O", "1a", 0.1171, 0.5028, 0.4337], ["O", "1a", 0.1224, 0.9274, 0.4429], ["O", "1a", 0.1278, 0.5774, 0.7581], ["O", "1a", 0.1327, 0.1736, 0.7752], ["O", "1a", 0.1322, 0.5953, 0.1989], ["O", "1a", 0.1592, 0.312, 0.0578], ["O", "1a", 0.1628, 0.7367, 0.0595], ["O", "1a", 0.2405, 0.0745, 0.1568], ["O", "1a", 0.2865, 0.8257, 0.6622], ["O", "1a", 0.3016, 0.9282, 0.2965], ["O", "1a", 0.3054, 0.9779, 0.9635], ["O", "1a", 0.3088, 0.3613, 0.2959], ["O", "1a", 0.3125, 0.4678, 0.9316], ["O", "1a", 0.3326, 0.3179, 0.644], ["O", "1a", 0.3511, 0.217, 0.4355], ["O", "1a", 0.4593, 0.9723, 0.5348], ["O", "1a", 0.4656, 0.6941, 0.39], ["O", "1a", 0.4696, 0.562, 0.5333], ["O", "1a", 0.4891, 0.3628, 0.1545], ["O", "1a", 0.4911, 0.7858, 0.1557], ["O", "1a", 0.5519, 0.0939, 0.8005], ["O", "1a", 0.5569, 0.6995, 0.7945], ["O", "1a", 0.6403, 0.0342, 0.0708], ["O", "1a", 0.6926, 1.0045, 0.3986], ["O", "1a", 0.6964, 0.3936, 0.3994], ["O", "1a", 0.7347, 0.5231, 0.0625], ["O", "1a", 0.7759, 0.1363, 0.6702], ["O", "1a", 0.7879, 0.5348, 0.6638], ["O", "1a", 0.8018, 0.4079, 0.8187], ["O", "1a", 0.8816, 0.7772, 0.5374], ["O", "1a", 0.8963, 0.8797, 0.7609], ["O", "1a", 0.9068, 0.1592, 0.9102], ["O", "1a", 0.9094, 0.8968, 0.1963], ["O", "1a", 0.9101, 0.2941, 0.2004], ["O", "1a", 0.9254, 0.7499, 0.9043], ["O", "1a", 0.9693, 0.2602, 0.5312]], "relaxed_in": "r²SCAN", "starting_structure": "a guess, made by putting other elements into another crystal's structure, and relaxing or resizing it with learned potentials"}, "values": {"host_band_gap_eV": 3.25, "stable_charges": [1, 0], "further_charges_may_be_stable": true, "transition_levels": [{"charges": "+1/0", "above_valence_band_eV": null, "below_conduction_band_eV": null}]}, "ground_state": {"method": "r²SCAN", "program": "our DFT code", "energy_above_hull_meV_per_atom": 1, "magnetic_order": "none"}, "notes_on_the_results": {"notes": ["Charges from +1 to −1 were calculated, in a supercell of 112 atoms whose images lie 10.1 Å apart. There, at one mean-value k-point, away from Γ, VASP relaxed ten defect structures with PBEsol, and then, with r²SCAN, the best at each charge that the defect held. A relaxation stops, often at its first step in the second functional, once it is predicted to gain under 4 meV more in the first or 8 meV in the second, and that gain is counted. One that runs out of steps may have up to 50 meV left. The size correction (after Kumagai and Oba) uses a static permittivity of 44 to 188 by axis. Of three sites it is on the one that is lowest at a charge of +1, by 0.12 and 0.57 eV in PBEsol. Its other charges were started only there, and on another site its levels may differ. Of the 36 sites that O has, only three were calculated.", "VASP then ran HSE06 on two of the defect's structures and on the perfect cell, with the atoms held. Those are the states that were stable in r²SCAN or might become so, and the hybrid hasn't tested any other charge. The valence-band top is the perfect cell's highest level, moved by r²SCAN's step from its k-point to the true top, and the gap of 3.3 eV is HSE06's by our DFT code. These values leave out spin–orbit coupling, which hardly changes the ground state's gap.", "A carrier is widely spread in the hybrid. In so small a cell its exchange with itself and the size correction then make its level too deep, so that isn't settled.", "As the Fermi level rises through the gap, the defect's charge goes from +1 to 0. (+1/0) isn't settled, and came out 3.00 eV above the valence-band top and 0.26 eV below the conduction-band bottom. No negative state was found to be stable in the gap (but no starting structure put a second electron into the first one's distortion).", "Counting from the valence-band top, the study from r²SCAN's energies, in the same gap, has (+1/0) at 3.03 eV. That study's energy at a charge of 0 isn't plain r²SCAN's, whose self-interaction tends to spread a carrier. The trapped electron's energy is taken from its orbital, as calculated in the same structure without that carrier. Not all of that study's levels are settled.", "At a charge of +1, it has 4 Bi at 2.40 to 2.65 Å and 2 O at 2.83 to 2.90 Å, where O had 4 Bi at 2.24 to 2.58 Å and 2 O at 2.83 to 2.89 Å. At a charge of 0, with one unpaired electron and 78% of the atoms' spin on four Nb, it has 4 Bi at 2.40 to 2.64 Å and 2 O at 2.82 to 2.88 Å, where O had 4 Bi at 2.24 to 2.58 Å and 2 O at 2.83 to 2.89 Å.", "At a charge of 0 a carrier has a wide orbital, which in so small a cell gains up to 0.08 eV too much by exchange with itself, so it may be bound that much less.", "At a charge of −1 the extra electrons spread widely from each of the search's usual starting structures that settled in PBEsol, whose conduction band lies too low. A DX centre isn't ruled out.", "The remaining notes are on the crystal's structure and ground state.", "Without spin–orbit coupling, a wide gap in r²SCAN of an oxide of Bi is typically within about 10% of the measured edge of absorption."]}, "run_times": {"this_property": ["Our DFT code, r²SCAN single point (56 atoms, 12 k-points): 19 s on 16 vCPUs (AMD EPYC).", "Our DFT code, HSE06 single point with band energies (56 atoms, 12 k-points, bands at 2 k-points): 11 min on 32 vCPUs (AMD EPYC).", "Our DFT code, r²SCAN single point with band energies (56 atoms, 32 k-points, bands at 4 k-points): 67 s on 16 vCPUs (Intel Xeon).", "Our DFT code, r²SCAN DFPT Γ-point phonons, permittivity and Born charges with their ground state (56 atoms, 24 k-points, further k-points of its own for the field's response): 92 min on 16 vCPUs (AMD EPYC).", "pydefect, finite-size charge corrections, 16 runs: 2 to 6 s each on 4 vCPUs, summing to 54 s.", "Its runs, timed or not, include those on the perfect crystal, and the semilocal search for the defect's structures."]}}